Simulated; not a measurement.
{"formula": "Ag2MnAsSe4", "space_group": "I-4", "property": "plasma frequency and Fermi velocity", "method": {"name": "r²SCAN+rVV10", "program": "The DFT code and BoltzTraP2 26.3.1", "known_error": "In our tests on 28 metals, its plasma frequencies missed the measured ones by 13% in the median and were mostly too high, most of all in the magnets Fe and FeSn, at 1.7 and 2.6 times the measured."}, "notes": ["BoltzTraP2 interpolated the bands from 1098 irreducible k-points. The sums over the Fermi surface are at 300 K, without spin–orbit coupling. The plasma frequency is Drude's, unscreened. All electrons are taken to have one mean free path λ, which isn't calculated. Correlations that make electrons heavier are left out.", "These are the figures of the magnetic order that is given, and can change much with that order.", "The remaining notes are on the crystal's structure and ground state.", "r²SCAN+rVV10 can give a metal moments that are too large, or that the real one lacks, and can choose the wrong order."], "caution": "Some of these results are doubtful; see the notes after them.", "values": {"plasma_frequency_eV": 0.59, "rms_fermi_velocity_1e5_m_per_s": 2.22, "resistivity_times_mean_free_path_1e-16_ohm_m2": 349, "lowest_plasma_frequency_eV": 0.52, "highest_plasma_frequency_eV": 0.61, "resistivity_times_mean_free_path_along_best_axis_1e-16_ohm_m2": 324, "resistivity_times_mean_free_path_along_worst_axis_1e-16_ohm_m2": 412, "spin_polarisation_of_current_percent": 80}, "structure": {"cell": {"a": 6.029, "c": 11.267}, "sites": [["Ag", "2a", 0, 0, 0], ["Ag", "2c", 0, 0.5, 0.25], ["Mn", "2b", 0, 0, 0.5], ["As", "2d", 0, 0.5, 0.75], ["Se", "8g", 0.2288, 0.2511, 0.6235]], "relaxed_in": "r²SCAN+rVV10", "starting_structure": "a calculated one from the Alexandria database"}, "ground_state": {"method": "r²SCAN+rVV10", "program": "dft", "energy_above_hull_meV_per_atom": 103, "magnetic_order": "ferromagnetic"}, "notes_on_the_results": {"notes": ["The plasma frequency is 0.61 eV in the ab plane and 0.52 along c, with a root mean square of 0.59.", "The resistivity times λ is 324 × 10⁻¹⁶ Ω m² in the ab plane and 412 along c, with a harmonic mean of 349.", "The mean plasma frequency is 0.55 eV for the majority spin and 0.19 eV for the minority spin, which add in squares. In these sums the two spins have 0.04 and 0.02 states per eV and atom, with root-mean-square velocities of 2.61 and 1.19 × 10⁵ m/s. With one relaxation time, the current's spin polarisation is 80%, in favour of the majority spin.", "In this method it has few carriers, whose number rests on a slight overlap of the bands, so these figures are only rough.", "The remaining notes are on the crystal's structure and ground state.", "The Mn ions lie on a symmetry axis and, by a rough count from the net moment, may have their d level partly filled, and no run started from a Jahn–Teller distortion that alternates from ion to ion. So r²SCAN+rVV10 could have missed a gap that needs such a distortion, or an order of the orbitals or charges.", "The ground state's bands, in r²SCAN+rVV10, touch or overlap only slightly, and that functional can close a real gap."]}, "run_times": {"this_property": ["r²SCAN+rVV10 single point with band energies, 8 runs (8 atoms, 8×8×8 k-mesh, spin-polarised): from 28 s (bands at 67 k-points) to 70 s (bands at 320 k-points) on 16 vCPUs (AMD EPYC), summing to 7.1 min.", "BoltzTraP2, band interpolation and Boltzmann transport, 4 runs (8 atoms, 5 bands): from 2 s (67 irreducible k-points) to 6 s (1,098 irreducible k-points) on 4 vCPUs (Intel Xeon), summing to 13 s.", "Together these used 1.9 vCPU-hours."]}}